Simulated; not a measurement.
{"formula": "Y2Ag2Zn3", "space_group": "C2/m", "property": "optical response and colour of a metal", "method": {"name": "r²SCAN", "program": "dft", "known_error": "In our tests on 21 metals, its reflectance near 633 nm missed the measured one by 4 percentage points in the median, but by 19 to 28 in copper, TiN and AuAl₂, and in an earlier test by 38 in VN."}, "notes": ["The spectrum is that of independent particles, without local fields or spin–orbit coupling. The free electrons' damping isn't calculated, but taken as 0.1 eV. The transitions between bands are smeared by 0.1 eV, and their lifetimes, which would smooth peaks and dips, are left out.", "A reflectance is a flat surface's at normal incidence, and the colour is that of its mirror reflection in daylight. They and ε are means over polarisations. The film is free-standing and has that mean ε, and the sunlight is AM1.5G. The sphere is far smaller than the wavelength, and a value for a range is a mean over photon energy.", "r²SCAN puts the filled d bands of Ag too high, so any transitions from them begin too low, in a true metal by some tenths of an eV.", "The lowest plasmon is taken as the first energy at which ε₁ rises through zero with an ε₂ under 2, or under 5 if that zero is sharp. The strongest peak of energy loss can lie far higher. Over 8 eV ε₁ often grazes zero, so the plasmon can be many eV wide, and another zero could have counted. Its energy hasn't been tested against measurement."], "values": {"unscreened_plasma_energy_of_free_electrons_eV": 3.89, "least_unscreened_plasma_energy_over_polarisations_eV": 3.28, "polarisation_of_plasmon_and_onset": "in the direction in which the crystal conducts best", "lowest_plasmon_eV": 11.87, "interband_onset_eV": null, "reflectance_percent": {"450 nm": 48, "550 nm": 61, "633 nm": 67, "650 nm": 68}, "permittivity_at_633_nm": {"ε1": -11, "ε2": 13}, "interband_ε2": {"0.5 eV": 103, "0.75 eV": 72, "1 eV": 47, "1.25 eV": 30, "1.5 eV": 22, "2 eV": 12, "3 eV": 7.1, "5 eV": 5.9}, "plasmonic_quality_−ε1/ε2_at_633_nm": 0.85, "colour_CIELAB": {"L*": 82, "a*": 0, "b*": 11, "C*": 11}, "sunlight_absorbed_by_an_opaque_piece_percent": 33, "daylight_through_a_10_nm_film_percent": 36, "width_of_hyperbolic_range_eV": 0.0, "absorption_of_a_small_sphere_in_water_um2_per_um3": {"400 to 700 nm": 26, "700 to 1350 nm": 4.3}, "mean_interband_ε2_from_800_to_2500_nm": 51}, "structure": {"cell": {"a": 9.928, "b": 4.545, "c": 6.588, "beta": 111.38}, "sites": [["Y", "4i", 0.3496, 0, 0.2377], ["Ag", "4i", 0.3532, 0, 0.7677], ["Zn", "2a", 0, 0, 0], ["Zn", "4i", 0.0942, 0, 0.4167]], "relaxed_in": "r²SCAN", "starting_structure": "a calculated one from the Alexandria database"}, "ground_state": {"method": "r²SCAN", "program": "dft", "energy_above_hull_meV_per_atom": 58, "magnetic_order": "none"}, "notes_on_the_results": {"notes": ["The free electrons' plasma energy is 3.89 eV (4.4 along b, 3.9 at 48° from a and 3.3 at 26° from c). The plasmon is given for light polarised in the direction in which the crystal conducts best. That polarisation's ε₁ first rises through zero at 2.90 eV, but with an ε₂ of 6.5 that is too damped to count as a plasmon. The lowest zero that is sharp, or has little loss, is the plasmon at 11.87 eV.", "For light polarised in the direction in which the crystal conducts best, the ε₂ of the transitions between bands is already over 1 at 0.3 eV, the lowest energy that is looked at, so no onset is given. A clear window, in which it stays under 1 just above the plasmon, is looked for only where the plasmon lies under 5 eV.", "At 633 nm, depending on the polarisation, the reflectance runs from 63 to 71%, a contrast of 8 points.", "The absorption of a small sphere of it in water has no strong, clear peak between 0.5 and 5 eV, but rises to 73 μm² per μm³ by 5 eV. The sphere's plasmon needs ε₁ near −3.5 and a small ε₂.", "From 2.91 eV to 4.01 eV, ε₁ is negative for one polarisation and positive for another, and that is the widest of several such stretches. But to count as hyperbolic it has to be larger in size than ε₂ in both, and no such range is 0.05 eV wide. Within that stretch it comes nearest at 3.52 eV, where ε is −5.0 + 6.6i nearly perpendicular to the bc plane and 2.7 + 8.6i along b."]}, "run_times": {"this_property": ["r²SCAN single point with independent-particle optics (7 atoms, 480 k-points, 240-point k-mesh for the optics, 100 bands, k·p interpolation between the k-points): 85 s on 4 vCPUs (AMD EPYC)."]}}